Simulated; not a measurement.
{"formula": "HgIn", "space_group": "R-3m", "property": "plasma frequency and Fermi velocity", "method": {"name": "r²SCAN", "program": "The DFT code and BoltzTraP2 26.3.1", "known_error": "In our tests on 28 metals, its plasma frequencies missed the measured ones by 13% in the median and were mostly too high, most of all in the magnets Fe and FeSn, at 1.7 and 2.6 times the measured."}, "notes": ["BoltzTraP2 interpolated the bands from 1117 irreducible k-points. The sums over the Fermi surface are at 300 K, without spin–orbit coupling. The plasma frequency is Drude's, unscreened. All electrons are taken to have one mean free path λ, which isn't calculated. Correlations that make electrons heavier are left out."], "caution": "The crystal's structure or ground state is in some doubt; see the notes after the results.", "structure": {"cell": {"a": 3.714, "c": 12.943}, "sites": [["Hg", "3a", 0, 0, 0], ["In", "3b", 0, 0, 0.5]], "relaxed_in": "r²SCAN", "starting_structure": "a measured one from the Crystallography Open Database"}, "values": {"plasma_frequency_eV": 9.13, "rms_fermi_velocity_1e5_m_per_s": 14.1, "resistivity_times_mean_free_path_1e-16_ohm_m2": 8.55, "lowest_plasma_frequency_eV": 8.92, "highest_plasma_frequency_eV": 9.54, "resistivity_times_mean_free_path_along_best_axis_1e-16_ohm_m2": 7.81, "resistivity_times_mean_free_path_along_worst_axis_1e-16_ohm_m2": 8.98}, "ground_state": {"method": "r²SCAN", "program": "dft", "energy_above_hull_meV_per_atom": 0, "magnetic_order": "none"}, "notes_on_the_results": {"notes": ["The plasma frequency is 8.92 eV in the ab plane and 9.54 along c, with a root mean square of 9.13. On their own k-mesh, these sums have 0.41 states per eV and atom at the Fermi level.", "The resistivity times λ is 8.98 × 10⁻¹⁶ Ω m² in the ab plane and 7.81 along c, with a harmonic mean of 8.55.", "The remaining notes are on the crystal's structure and ground state.", "Its volume ends 6% larger than in the measured structure from which it began, which is beyond the usual error."]}, "run_times": {"this_property": ["r²SCAN single point with band energies, 5 runs (2 atoms, 972 k-points): from 7 s (bands at 320 k-points) to 19 s (bands at 423 k-points) on 4 vCPUs, summing to 59 s.", "BoltzTraP2, band interpolation and Boltzmann transport, 3 runs (2 atoms, 3 bands): from 10 s (423 irreducible k-points) to 13 s (1,117 irreducible k-points) on 4 vCPUs (AMD EPYC), summing to 34 s.", "Together these used 6.2 vCPU-minutes."]}}